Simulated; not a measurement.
{"formula": "LaHP2O7·3H2O", "space_group": "Aea2", "property": "relaxed structure and formation energy", "method": {"name": "r²SCAN+rVV10", "program": "dft", "known_error": "On layered crystals in our tests, it missed measured formation enthalpies by 0.08 eV per atom and volumes by 1.9% on average. Its competing phases and elements may have used any of our builds. Put on one zero, their energies agreed within 0.13 meV per atom in nine of ten, but about one magnetic run in fifty ended in another state."}, "notes": ["The hull is built from a list of measured and predicted phases of these elements, in the same method. Most of those were relaxed by a learned potential and then loosely by DFT, which in a few left the potential's cell as it was.", "The formation energy leaves out zero-point energy, which matters with so much hydrogen.", "A label such as H1 counts that element's sites, in the structure's order.", "Our list of phases has no other structure of this formula, so none was compared.", "The gap in r²SCAN+rVV10 is typically 20 to 30% too narrow, by our tests."], "values": {"formation_energy_eV_per_atom": -1.967, "energy_above_hull_meV_per_atom": 19, "cohesive_energy_eV_per_atom": 4.78, "band_gap_eV": 5.78, "gap_is_direct": true, "least_direct_gap_eV": 5.78, "density_g_per_cm3": 2.93, "volume_Å3_per_atom": 10.43, "magnetic_order": "none", "dimensions_of_bonding": 2, "is_polar": true, "nearest_neighbours_Å": {"H–O": 0.97, "P–O": 1.49, "La–O": 2.42}, "neighbours": {"La": "9 O at 2.42 to 2.73 Å", "H1, H4 and H6": "1 O at 0.97 Å, facing 1 O at 2.01 to 2.07 Å (O–H···O 135 to 168°)", "H2 and H3": "1 O at 0.98 Å, facing 1 O at 1.86 to 1.94 Å (O–H···O 164 to 165°)", "H5": "1 O at 0.98 Å, facing 1 O at 1.75 Å (O–H···O 173°)", "H7": "1 O at 1.04 Å, facing 1 O at 1.48 Å (O–H···O 175°)", "P1 and P2": "4 O at 1.49 to 1.62 Å", "O1 and O10": "1 P at 1.49 to 1.50 Å and 1 La at 2.42 to 2.56 Å", "O2, O5 and O7": "2 H at 0.97 to 0.98 Å (106 to 108° apart) and 1 La at 2.56 to 2.73 Å", "O3 and O4": "1 P at 1.52 to 1.53 Å and 2 La at 2.44 to 2.63 Å", "O6": "1 H at 1.48 Å (bonded to another atom) and 1 P at 1.52 Å", "O8": "1 H at 1.04 Å and 1 P at 1.57 Å", "O9": "2 P at 1.61 and 1.62 Å (121° apart)"}, "lowest_mixture_of_other_formulas": [{"formula": "(H3PO4)2·H2O", "space_group": "P2_1/c", "share_of_atoms": 0.475, "formation_energy_eV_per_atom": -1.559, "structure_is_from": "the Materials Project"}, {"formula": "LaPO4", "space_group": "P2_1/c", "share_of_atoms": 0.3, "formation_energy_eV_per_atom": -3.352, "structure_is_from": "the Materials Project"}, {"formula": "H2O", "space_group": "R-3", "share_of_atoms": 0.225, "formation_energy_eV_per_atom": -1.067, "structure_is_from": "the Materials Project"}], "energy_above_that_mixture_meV_per_atom": 19}, "structure": {"cell": {"a": 13.551, "b": 18.192, "c": 6.769}, "sites": [["La", "8b", 0.0701, 0.2077, 0.0027], ["H", "8b", 0.0856, 0.3853, 0.0797], ["H", "8b", 0.0461, 0.3812, 0.861], ["H", "8b", 0.114, 0.0502, 0.772], ["H", "8b", 0.0848, 0.114, 0.6298], ["H", "8b", 0.1589, 0.0673, 0.2104], ["H", "8b", 0.2107, 0.1365, 0.2982], ["H", "8b", 0.2611, -0.0362, 0.2016], ["P", "8b", 0.1391, 0.4227, 0.503], ["P", "8b", 0.1648, 0.2694, 0.4958], ["O", "8b", 0.0386, 0.4039, 0.5808], ["O", "8b", 0.0451, 0.3566, 0.9891], ["O", "8b", 0.0968, 0.2559, 0.671], ["O", "8b", 0.0975, 0.273, 0.3146], ["O", "8b", 0.1178, 0.1034, 0.7545], ["O", "8b", 0.1412, 0.4505, 0.2918], ["O", "8b", 0.1478, 0.1182, 0.2499], ["O", "8b", 0.1933, 0.4782, 0.6424], ["O", "8b", 0.2097, 0.3517, 0.5196], ["O", "8b", 0.2475, 0.2201, 0.9792]], "relaxed_in": "r²SCAN+rVV10", "before_relaxation": {"source": "a measured one from the Crystallography Open Database", "space_group": "Aea2", "cell": {"a": 13.653, "b": 18.526, "c": 6.874}, "sites": [["La", "8b", 0.0722, 0.2086, 0], ["H", "8b", 0.0376, 0.3737, 0.0952], ["H", "8b", 0.097, 0.3702, 0.8959], ["H", "8b", 0.1267, 0.0609, 0.7674], ["H", "8b", 0.1294, 0.1407, 0.6068], ["H", "8b", 0.1689, 0.0682, 0.2517], ["H", "8b", 0.1849, 0.133, 0.2497], ["H", "8b", 0.2028, 0.0115, 0.1094], ["P", "8b", 0.1394, 0.4213, 0.5188], ["P", "8b", 0.1626, 0.269, 0.4946], ["O", "8b", 0.0357, 0.4007, 0.5638], ["O", "8b", 0.0505, 0.354, 0.9868], ["O", "8b", 0.0943, 0.2556, 0.6664], ["O", "8b", 0.0972, 0.2702, 0.3151], ["O", "8b", 0.1178, 0.106, 0.7545], ["O", "8b", 0.1446, 0.4505, 0.3028], ["O", "8b", 0.1501, 0.1146, 0.2317], ["O", "8b", 0.1884, 0.4717, 0.659], ["O", "8b", 0.2066, 0.3494, 0.5198], ["O", "8b", 0.2485, 0.2209, 0.9827]]}}, "measured": ["The calculation began from the structure of COD 1535132 (Journal of Solid State Chemistry 177, 2129, 2004)."], "notes_on_the_results": {"notes": ["DFT reaches this structure both by itself and after a learned potential has taken the relaxation's first steps. No distortion of lower symmetry was looked for, except any that an order of spins or orbitals brings, so the crystal may be unstable against one.", "Through its 9 O, La shares edges with 2 La and 1 P, and corners with 4 P. Through its 4 O, P1 shares corners with 1 La and 1 P (P–O–P 121°). Through its 4 O, P2 shares an edge with 1 La, and corners with 3 La and 1 P (P–O–P 121°).", "The strongest bonds, judged by their lengths, form layers, and the shortest contact between those is H–O at 1.75 Å. Between atoms other than H it is O–O at 2.72 Å.", "The formation energy is relative to double hcp La, H₂ molecules, black P (measured enthalpies usually start from red P or else from white P, which lies higher) and O₂ molecules.", "No moments survive from a start with parallel spins.", "The band gap is direct, at Γ."]}, "run_times": {"relaxation_and_ground_state": ["The learned potential PET-MAD, first guess at the structure, which DFT may not use (80 atoms): 52 s on 4 vCPUs (AMD EPYC).", "r²SCAN+rVV10 single point (80 atoms, 12 k-points, spin-polarised): 4 s on one H100 GPU.", "r²SCAN+rVV10 single point (80 atoms, 12 k-points, spin-polarised): 17 s on 16 vCPUs (AMD EPYC).", "r²SCAN+rVV10 relaxation, 4 runs (80 atoms): from 25 s (12 k-points, 6 steps) to 68 s (12 k-points, 15 steps) on 16 vCPUs, summing to 2.9 min.", "r²SCAN+rVV10 single point with band energies (80 atoms, 12 k-points, bands at 44 k-points): 31 s on 16 vCPUs (AMD EPYC).", "r²SCAN+rVV10 single point with band energies (80 atoms, 12 k-points, bands at 5 k-points): 35 s on 4 vCPUs (AMD EPYC 9R45).", "Together these used 66 vCPU-minutes and 4 s of an H100."]}}